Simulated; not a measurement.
{"formula": "Ra3Zr2S7", "space_group": "I4/mmm", "property": "electric field gradients and quadrupole couplings", "method": {"name": "r²SCAN+rVV10", "program": "dft", "known_error": "In our tests on 74 crystals, 83 quadrupole couplings of various elements lay typically 10% from the measured ones, and within 25% four times in five, though small ones can be far off."}, "notes": ["The gradients are for atoms at rest. Vzz is the tensor's principal value of largest size. A coupling is the size of eQVzz/h, for the isotope's tabulated quadrupole moment Q (Stone, IAEA, INDC(NDS)-0833, 2021). A site's number counts its element's sites in the structure's order.", "We haven't compared a gradient at Ra1 and Ra2 with measurement, so the known error doesn't cover it.", "The values leave out spin–orbit coupling.", "The remaining notes are on the crystal's structure and ground state.", "Nearly all the compounds of Ra from which the hull is built are copies of like elements' compounds, so a missing competing phase is likelier than usual."], "caution": "The crystal's structure or ground state is in some doubt; see the notes after the results.", "values": {"sites": {"Ra1": {"Vzz_1e21_V_per_m2": 4.13, "asymmetry": 0.0}, "Ra2": {"Vzz_1e21_V_per_m2": -9.16, "asymmetry": 0.0}, "Zr": {"Vzz_1e21_V_per_m2": -1.22, "asymmetry": 0.0, "isotope": "91Zr", "quadrupole_coupling_size_MHz": 5.19, "highest_NQR_line_MHz": 1.56}, "S1": {"Vzz_1e21_V_per_m2": 1.79, "asymmetry": 0.0, "Vzz_axis": "along c (towards a neighbouring Zr)", "isotope": "33S", "quadrupole_coupling_size_MHz": 3.0, "highest_NQR_line_MHz": 1.5}, "S2": {"Vzz_1e21_V_per_m2": -0.85, "asymmetry": 0.0, "Vzz_axis": "along c (towards a neighbouring Zr)", "isotope": "33S", "quadrupole_coupling_size_MHz": 1.42, "highest_NQR_line_MHz": 0.711}, "S3": {"Vzz_1e21_V_per_m2": -1.24, "asymmetry": 0.74, "Vzz_axis": "along c", "isotope": "33S", "quadrupole_coupling_size_MHz": 2.08, "highest_NQR_line_MHz": 1.13}}}, "structure": {"cell": {"a": 5.023, "c": 26.119}, "sites": [["Ra", "2a", 0, 0, 0], ["Ra", "4e", 0, 0, 0.1816], ["Zr", "4e", 0, 0, 0.4014], ["S", "2b", 0, 0, 0.5], ["S", "4e", 0, 0, 0.3043], ["S", "8g", 0, 0.5, 0.0952]], "relaxed_in": "r²SCAN+rVV10", "starting_structure": "a guess, made by putting other elements into another crystal's structure, with its cell estimated from like compounds, by learned potentials and a fit to DFT's volumes"}, "ground_state": {"method": "r²SCAN+rVV10", "program": "dft", "energy_above_hull_meV_per_atom": 0, "magnetic_order": "none"}, "notes_on_the_results": {"notes": ["By Löwdin's projections, S1's p orbital along the axis of Vzz holds 1.55 electrons, and the two across it 1.62 each on average; S2's p orbital along the axis of Vzz holds 1.57 electrons, and the two across it 1.61 each on average; S3's p orbital along the axis of Vzz holds 1.62 electrons, and the two across it 1.57 each on average. These counts move charge from anions to cations, so they compare only between sites with like neighbours, and to about 0.03 electron. In our tests an imbalance of under 0.2 electron followed the gradient poorly.", "The remaining notes are on the crystal's structure and ground state.", "At its size, the gap in r²SCAN+rVV10 is typically 20 to 40% too narrow, by our tests, and can be under half the real one."]}, "run_times": {"this_property": ["r²SCAN+rVV10 single point with electric field gradients (12 atoms, 128 k-points): 55 s on 4 vCPUs (Intel Xeon).", "r²SCAN+rVV10 single point (12 atoms, 128 k-points): 58 s on 4 vCPUs (Intel Xeon).", "Together these used 7.5 vCPU-minutes."]}}